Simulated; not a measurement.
{"formula": "Ni3(O2)4", "space_group": "R-3", "property": "lattice thermal conductivity", "of": {"temperature_K": 300}, "method": {"name": "harmonic phonons by finite displacements in r²SCAN+U", "program": "Our DFT code for the forces and phonopy 4.13 for the interpolation, with our own scripts for the force constants and sums", "known_error": "In our tests of r²SCAN, 11 of 136 crystals with a measured structure had an imaginary mode, and in 7 crystals whose lowest mode was at 20i to 73i cm⁻¹, VASP's lay within 9 cm⁻¹ of it."}, "notes": ["Its magnetic state has less symmetry than its space group, as has any distortion that comes with it, which can split modes, and where it makes two kinds of one named point, the softer is listed.", "The electrons are smeared by 0.15 eV, which weakens any anomaly that comes from the Fermi surface.", "r²SCAN can invent an imaginary mode in a magnetic metal: in our test it gave a stable ferromagnet (hcp Co) a large one, in two programs.", "The k-points can move a metal's low modes far: in our tests a denser mesh raised one by half in one metal, and made a large imaginary one real in another.", "Wavevectors q are in the reciprocal axes of the conventional cell.", "The remaining notes are on the crystal's structure and ground state.", "r²SCAN+U can choose the wrong magnetic order, or give one to a crystal that really has none."], "caution": "Some of these results are doubtful; see the notes after them.", "values": {"conductivity_W_per_m_K": null}, "structure": {"cell": {"a": 6.67, "c": 8.052}, "sites": [["Ni", "9d", 0.5, 0, 0.5], ["O", "6c", 0, 0, 0.0902], ["O", "18f", 0.0491, 0.4352, 0.0258]], "relaxed_in": "r²SCAN+U (U = 2.4 eV on Ni)", "starting_structure": "a calculated one from the Open Quantum Materials Database"}, "ground_state": {"method": "r²SCAN+U", "program": "our DFT code", "energy_above_hull_meV_per_atom": 101, "magnetic_order": "ferrimagnetic"}, "notes_on_the_results": {"notes": ["No conductivity was calculated, since the Boltzmann equation needs every phonon to be real.", "The imaginary modes weren't calculated again with more k-points, although too few can make one where the bands are steep.", "There are imaginary modes at 2 of the 8 wavevectors that were calculated. The lowest calculated mode is 273i cm⁻¹ at q = (0, 0, 3/2). It has 66% of its kinetic energy on Ni and 34% on O, and moves the atoms mostly perpendicular to c. O moves furthest. So the crystal, as calculated, would distort at 0 K. But the noise in the force constants is put at 1.24 eV/Å², far above the usual. With a Hubbard U that can mean that the slightest shifts rearrange the electrons, so that the forces aren't proportional to them. The size of that frequency then means little.", "With a Hubbard U, so large an imaginary mode, beside unusually noisy force constants, may mean that the electrons' calculated state is itself unstable, or nearly so, to an order of charges or orbitals that its cell or symmetry leaves out. It then doesn't show that the real crystal distorts. So none of its frequencies counts as a value.", "The remaining notes are on the crystal's structure and ground state.", "The crystal comes out as a metal with its U, which suits insulators: a U favours moments, and an order of charges or orbitals that would open a gap can be missed."]}, "run_times": {"this_property": ["Our DFT code, r²SCAN+U single point, 172 runs (spin-polarised): from 35 s (11 atoms, 720 k-points) to 12 min (22 atoms, 360 k-points) on 16 vCPUs (AMD EPYC), summing to 6.8 h.", "phonopy, phonon spectrum and thermal properties from given force constants (11 atoms): 2 s on 4 vCPUs (AMD EPYC).", "phonopy, phonon density of states from given force constants (11 atoms): 2 s on 4 vCPUs (AMD EPYC).", "Together these used 109 vCPU-hours."]}}